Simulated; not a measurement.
{"formula": "FrTl(SeO4)2", "space_group": "R-3", "property": "refractive index and optical absorption", "method": {"name": "r²SCAN by independent particles, moved to HSE06's gap, without excitons, local fields, phonons or spin–orbit coupling", "program": "dft", "known_error": "In our tests on 54 crystals with direct gaps over 1.2 eV, it missed the refractive index measured below the gap by 3% on average, while Abbe numbers were about a quarter too high, and absorption near the edge was often only half the measured."}, "notes": ["If p, d or f levels of Tl form a band edge, spin–orbit coupling mixes them, which can brighten a weak or forbidden transition, though not one that parity forbids, and can shrink the spread between polarisations.", "The onsets share the error of HSE06's gap. In our tests on 150 semiconductors to which it gave 1 to 4 eV, HSE06 missed the measured gap by 0.3 eV on average, and was up to about 1 eV too narrow in ionic ones.", "Coordinates of k are in the reciprocal axes of the conventional cell.", "The remaining notes are on the crystal's structure and ground state.", "Nearly all the compounds of Fr from which the hull is built are copies of like elements' compounds, so a missing competing phase is likelier than usual.", "The gap in r²SCAN is typically 20 to 30% too narrow, by our tests."], "caution": "Some of these results are doubtful; see the notes after them.", "values": {"refractive_index_at_long_wavelengths": 1.76, "electronic_permittivity": 3.1, "refractive_index_at_589_nm": 1.8, "refractive_index_at_589_nm_by_polarisation": {"across c": 1.79, "along c": 1.81}, "birefringence_at_long_wavelengths": 0.012, "birefringence_at_589_nm": 0.016, "abbe_number": 30, "onset_of_direct_absorption_at_1_per_μm_eV": 4.36, "onset_above_band_gap_eV": 0.53, "onset_of_direct_absorption_at_10_per_μm_eV": 4.89, "direct_absorption_at_589_nm_per_μm": 0, "efficiency_of_an_ideal_solar_cell_0.5_μm_thick_by_direct_absorption_percent": 0.0}, "structure": {"cell": {"a": 5.197, "c": 28.053}, "sites": [["Fr", "3a", 0, 0, 0], ["Tl", "3b", 0, 0, 0.5], ["Se", "6c", 0, 0, 0.2338], ["O", "6c", 0, 0, 0.2916], ["O", "18f", -0.0033, 0.3003, 0.7856]], "relaxed_in": "r²SCAN", "starting_structure": "a guess, made by putting other elements into another crystal's structure, with its cell estimated from like compounds, by learned potentials and a fit to DFT's volumes"}, "ground_state": {"method": "r²SCAN", "program": "dft", "energy_above_hull_meV_per_atom": 0, "magnetic_order": "none"}, "notes_on_the_results": {"notes": ["Every transition is moved up by 1.15 eV, which makes the least direct gap 3.97 eV, as in HSE06. The band gap in HSE06 is 3.84 eV, and without phonons nothing is absorbed between the two.", "The transition across r²SCAN's least direct gap, at a point near k = (0, 0, 0.31), is weak: its Kane energy 2|p|²/m is 0.01 eV, as a mean over polarisations (0.02 across c and 0.00 along c). That is summed over the 2 transitions within about 0.03 eV of the lowest. The first transition at that point whose mean Kane energy is 1 eV or more lies 0.82 eV higher.", "Direct absorption that is under 1 per μm, but can still matter in a thick piece, begins at the least direct gap of 3.97 eV.", "Some polarisation reaches 1 per μm at 4.32 eV, and at 4.70 eV all of them do, a spread of 0.39 eV. By axis, it is first reached at 4.70 eV across c and 4.32 eV along c.", "Up to 11 eV, the mean ε₂, smoothed by 0.1 eV, has 5 peaks, of which the lowest in energy and the most prominent are 3.4 at 5.3 eV, 2.2 at 7.2 eV, 2.0 at 8.0 eV and 3.4 at 10.3 eV.", "Spin–orbit coupling, which is left out, narrows the least direct gap by 0.07 eV, and may move the onsets by as much."]}, "run_times": {"this_property": ["HSE06 single point with band energies (12 atoms, 49 k-points, bands at 4 k-points): 25 s on 16 vCPUs (AMD EPYC).", "r²SCAN single point with independent-particle optics, 2 runs (12 atoms, 81 k-points): 15 s (1 k-point for the optics, 22 empty bands) and 7.1 min (44 empty bands, k·p interpolation between the k-points) on 4 vCPUs (AMD EPYC).", "Together these used 36 vCPU-minutes."]}}